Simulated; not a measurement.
{"formula": "SrMg3Rh", "space_group": "Pm-3m", "property": "relaxed structure and formation energy", "method": {"name": "r²SCAN", "program": "dft", "known_error": "On alloys and other crystals with few anions or none in our tests, it missed measured formation enthalpies by 0.05 eV per atom and volumes by 1.5% on average. Its competing phases and elements may have used any of our builds. Put on one zero, their energies agreed within 0.13 meV per atom in nine of ten, but about one magnetic run in fifty ended in another state."}, "notes": ["A learned potential took the relaxation's first steps, and DFT finished it. No distortion of lower symmetry was looked for, except any that an order of spins or orbitals brings, so the crystal may be unstable against one.", "The hull is built from a list of measured and predicted phases of these elements, in the same method. Most of those were relaxed by a learned potential and then loosely by DFT, which in a few left the potential's cell as it was.", "In our tests the cohesive energies of 22 transition metals missed by 0.4 eV per atom on average, and a compound carries its elements' errors in proportion.", "The states at the Fermi level are averaged over about 0.1 eV.", "The formation energy is relative to fcc Sr (ferromagnetic in r²SCAN, unlike the real metal; the moments lower that metal by about 8 meV per Sr atom), hcp Mg and fcc Rh.", "Our list of phases has no other structure of this formula, so none was compared."], "values": {"formation_energy_eV_per_atom": -0.26, "energy_above_hull_meV_per_atom": 33, "cohesive_energy_eV_per_atom": 2.73, "band_gap_eV": 0.0, "states_at_fermi_level_per_eV_per_atom": 0.54, "unenhanced_sommerfeld_coefficient_mJ_per_K2_per_mol_of_atoms": 1.27, "density_g_per_cm3": 3.4, "volume_Å3_per_atom": 25.74, "magnetic_order": "none", "dimensions_of_bonding": 3, "is_polar": false, "nearest_neighbours_Å": {"Mg–Rh": 2.52, "Sr–Mg": 3.57}, "neighbours": {"Sr": "12 Mg at 3.57 Å [cuboctahedron]", "Mg": "2 Rh at 2.52 Å (180° apart), 4 Sr at 3.57 Å and 8 Mg at 3.57 Å", "Rh": "6 Mg at 2.52 Å [octahedron]"}, "lowest_mixture_of_other_formulas": [{"formula": "SrMg2Rh", "space_group": "Cmcm", "share_of_atoms": 0.4, "formation_energy_eV_per_atom": -0.328, "structure_is_from": "OQMD"}, {"formula": "Mg2Rh", "space_group": "I4/mmm", "share_of_atoms": 0.3, "formation_energy_eV_per_atom": -0.429, "structure_is_from": "the Materials Project"}, {"formula": "SrMg2", "space_group": "P6_3/mmc", "share_of_atoms": 0.3, "formation_energy_eV_per_atom": -0.111, "structure_is_from": "the Materials Project"}], "energy_above_that_mixture_meV_per_atom": 33}, "structure": {"cell": {"a": 5.049}, "sites": [["Sr", "1a", 0, 0, 0], ["Mg", "3c", 0, 0.5, 0.5], ["Rh", "1b", 0.5, 0.5, 0.5]], "relaxed_in": "r²SCAN", "before_relaxation": {"source": "a calculated one from the Alexandria database", "space_group": "Pm-3m", "cell": {"a": 5.078}, "sites": [["Sr", "1a", 0, 0, 0], ["Mg", "3c", 0, 0.5, 0.5], ["Rh", "1b", 0.5, 0.5, 0.5]]}}, "notes_on_the_results": {"notes": ["No moments survive from a start with parallel spins."]}, "run_times": {"relaxation_and_ground_state": ["The learned potential PET-MAD, first guess at the structure, which DFT may not use (5 atoms): 11 s on 4 vCPUs (AMD EPYC).", "r²SCAN single point, 4 runs (5 atoms): from 4 s (256 k-points, light settings) to 10 s (5×5×5 k-mesh, spin-polarised) on 4 vCPUs (AMD EPYC), summing to 27 s.", "r²SCAN relaxation (5 atoms, 500 k-points, 4 steps): 8 s on 4 vCPUs (AMD EPYC).", "r²SCAN single point with band energies (5 atoms, 500 k-points, bands at 78 k-points): 7 s on 4 vCPUs (AMD EPYC).", "Together these used 3.5 vCPU-minutes."]}}